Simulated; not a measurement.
{"formula": "Y2PdCuGa4", "space_group": "Amm2", "property": "relaxed structure and formation energy", "method": {"name": "r²SCAN", "program": "dft", "known_error": "On alloys and other crystals with few anions or none in our tests, it missed measured formation enthalpies by 0.05 eV per atom and volumes by 1.5% on average. Its competing phases and elements may have used any of our builds. Put on one zero, their energies agreed within 0.13 meV per atom in nine of ten, but about one magnetic run in fifty ended in another state."}, "notes": ["A learned potential took the relaxation's first steps, and DFT finished it. No distortion of lower symmetry was looked for, except any that an order of spins or orbitals brings, so the crystal may be unstable against one.", "The hull is built from a list of measured and predicted phases of these elements, in the same method. Most of those were relaxed by a learned potential and then loosely by DFT, which in a few left the potential's cell as it was.", "In our tests the cohesive energies of 22 transition metals missed by 0.4 eV per atom on average, and a compound carries its elements' errors in proportion.", "The states at the Fermi level are averaged over about 0.1 eV.", "A label such as Y1 counts that element's sites, in the structure's order.", "The formation energy is relative to hcp Y (ferromagnetic in r²SCAN, unlike the real metal; the moments lower that metal by about 40 meV per Y atom), fcc Pd (ferromagnetic in r²SCAN, unlike the real metal; the moments lower that metal by about 10 meV per Pd atom), fcc Cu and α-Ga.", "Our list of phases has no other structure of this formula, so none was compared."], "values": {"formation_energy_eV_per_atom": -0.715, "energy_above_hull_meV_per_atom": 12, "cohesive_energy_eV_per_atom": 4.16, "band_gap_eV": 0.0, "states_at_fermi_level_per_eV_per_atom": 0.26, "unenhanced_sommerfeld_coefficient_mJ_per_K2_per_mol_of_atoms": 0.62, "density_g_per_cm3": 7.26, "volume_Å3_per_atom": 17.92, "magnetic_order": "none", "dimensions_of_bonding": 3, "is_polar": true, "nearest_neighbours_Å": {"Ga–Ga": 2.53, "Cu–Ga": 2.59, "Pd–Ga": 2.64, "Y–Pd": 2.91, "Y–Cu": 2.93}, "neighbours": {"Y1": "3 Pd (1 at 2.91 and 2 at 3.04 Å), 10 Ga (4 at 2.99, 2 at 3.15 and 4 at 3.33 Å), 2 Cu at 3.48 Å and 2 Y at 3.71 Å", "Y2": "3 Cu (1 at 2.93 and 2 at 3.02 Å), 10 Ga (4 at 2.96, 2 at 3.14 and 4 at 3.31 Å), 2 Pd at 3.48 Å and 2 Y at 3.71 Å", "Pd": "6 Ga at 2.64 Å and 3 Y (1 at 2.91 and 2 at 3.04 Å)", "Cu": "6 Ga (2 at 2.59 and 4 at 2.63 Å) and 3 Y (1 at 2.93 and 2 at 3.02 Å)", "Ga1": "1 Cu at 2.59 Å, 2 Ga at 2.61 and 2.67 Å, 2 Pd at 2.64 Å and 5 Y (2 at 2.96, 1 at 3.15 and 2 at 3.33 Å)", "Ga2": "2 Ga at 2.53 and 2.67 Å, 2 Cu at 2.63 Å, 1 Pd at 2.64 Å and 5 Y (2 at 2.99, 1 at 3.14 and 2 at 3.31 Å)"}, "lowest_mixture_of_other_formulas": [{"formula": "YCuGa2", "space_group": "Cmcm", "share_of_atoms": 0.5, "formation_energy_eV_per_atom": -0.596, "structure_is_by_analogy": true}, {"formula": "YPdGa2", "space_group": "Cmcm", "share_of_atoms": 0.5, "formation_energy_eV_per_atom": -0.857, "structure_is_from": "the Materials Project"}], "energy_above_that_mixture_meV_per_atom": 12}, "structure": {"cell": {"a": 6.549, "b": 4.351, "c": 10.064}, "sites": [["Y", "2a", 0, 0, 0], ["Y", "2b", 0.5, 0, 0.1736], ["Pd", "2a", 0, 0, 0.2895], ["Cu", "2b", 0.5, 0, 0.8823], ["Ga", "4c", 0.1991, 0, 0.7151], ["Ga", "4c", 0.3069, 0, 0.4595]], "relaxed_in": "r²SCAN", "before_relaxation": {"source": "a calculated one from the Open Quantum Materials Database", "space_group": "Amm2", "cell": {"a": 6.569, "b": 4.397, "c": 10.122}, "sites": [["Y", "2a", 0, 0, 0], ["Y", "2b", 0.5, 0, 0.1773], ["Pd", "2a", 0, 0, 0.2889], ["Cu", "2b", 0.5, 0, 0.886], ["Ga", "4c", 0.1999, 0, 0.7144], ["Ga", "4c", 0.3053, 0, 0.461]]}}, "notes_on_the_results": {"notes": ["No lower state came from starting with parallel spins."]}, "run_times": {"relaxation_and_ground_state": ["The learned potential PET-MAD, first guess at the structure, which DFT may not use (8 atoms): 12 s on 4 vCPUs (AMD EPYC).", "r²SCAN single point, 5 runs (8 atoms): from 13 s (240 k-points, light settings) to 28 s (600 k-points) on 4 vCPUs, summing to 1.9 min.", "r²SCAN relaxation (8 atoms, 300 k-points, 6 steps): 13 s on 16 vCPUs (AMD EPYC).", "r²SCAN single point with band energies (8 atoms, 288 k-points, bands at 262 k-points): 13 s on 16 vCPUs (AMD EPYC).", "Together these used 15 vCPU-minutes."]}}